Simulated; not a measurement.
{"formula": "Na2CoGeO4", "space_group": "Pc", "property": "surface energy and band edges", "of": {"face": "(0 1 1)", "terminations": ["Na, with O at 0.37 Å beneath it as cut", "Na, with O at 0.14 Å and Na at 0.44 Å beneath it as cut"]}, "method": {"name": "r²SCAN+U (U = 2.3 eV on Co) on a slab", "program": "dft"}, "notes": ["The cut breaks 8.3 Na–O (2.27 to 2.34 Å) and 4.1 Co–O (1.97 to 1.99 Å) bonds per nm², for the two new faces together.", "The slab's two sides differ, so its energy and stress are their means, and any pair of numbers is in the order of the terminations.", "With a U, the d or f electrons at a face may have several states, and no other was sought.", "The slab is bare and stoichiometric. A learned potential (PET-OMat) chose its cut.", "The remaining notes are on the crystal's structure and ground state.", "In our tests on oxides, the gap in r²SCAN with a U missed measured ones by 0.5 eV on average, and was about as often too wide as too narrow.", "r²SCAN+U can choose the wrong magnetic order, or give one to a crystal that really has none."], "caution": "Some of these results are doubtful; see the notes after them.", "values": {"mean_surface_energy_J_per_m2": null, "ionisation_energy_eV": null, "electron_affinity_eV": null}, "structure": {"cell": {"a": 5.318, "b": 5.614, "c": 8.913, "beta": 126.6}, "sites": [["Na", "2a", 0, 0.1773, 0], ["Na", "2a", 0.2577, 0.3216, 0.7552], ["Co", "2a", 0.7618, 0.3154, 0.2482], ["Ge", "2a", 0.5208, 0.1834, 0.5024], ["O", "2a", 0.1774, 0.2947, 0.2971], ["O", "2a", 0.4613, 0.1194, 0.0269], ["O", "2a", 0.6357, 0.3431, 0.7049], ["O", "2a", 0.825, 0.2059, 0.4776]], "relaxed_in": "r²SCAN+U (U = 2.3 eV on Co)", "starting_structure": "a measured one from the Crystallography Open Database", "slab": {"atoms": 80, "thickness_A": 22.1, "surface_cell": {"a": 5.32, "b": 9.1, "gamma": 90.0}}}, "ground_state": {"method": "r²SCAN+U", "program": "dft", "energy_above_hull_meV_per_atom": 0, "magnetic_order": "ferromagnetic", "kind_of_order_is_decided_in_this_method": false}, "notes_on_the_results": {"notes": ["Those differ slightly, which adds to the error of any difference between the runs, and can by itself fail a check.", "As cut, the slab has an electric field inside, from a polar cut or from charge that passes between its sides, and it wasn't relaxed. Another termination of this face needn't have one. Such a field tilts a slab's levels, and makes its energy depend on its thickness. So its figures are unreliable, and none is given as a value.", "The remaining notes are on the crystal's structure and ground state.", "The magnetic order is undecided, since the lowest states are too close to rank with confidence.", "The gap depends on the order: in r²SCAN+U and on the same k-points, another state, with opposed spins and no net moment, has a gap that is 0.16 eV wider."], "on_the_method": {"known_error": "None applies, since it gives no value."}}, "run_times": {"this_property": ["The learned potential PET-OMat, first guess at the structure, which DFT may not use (16 atoms): 8 s on 4 vCPUs (AMD EPYC).", "The learned potential PET-OMat, screening and relaxations of candidate slabs, 5 runs: from 12 s (at most 96 atoms) to 6.6 min (at most 96 atoms, 14 faces) on 16 vCPUs (AMD EPYC), summing to 18 min.", "r²SCAN+U relaxation in a fixed cell, 6 runs (spin-polarised): from 26 s (16 atoms, 60 k-points, 5 steps) to 9.6 min (160 atoms, 4 k-points, cell with vacuum, 8 steps) on 16 vCPUs (AMD EPYC), summing to 23 min.", "r²SCAN+U single point, 4 runs (16 atoms, spin-polarised): from 28 s (72 k-points) to 35 s (60 k-points) on 4 vCPUs (AMD EPYC), summing to 2.1 min.", "r²SCAN+U single point, 18 runs (spin-polarised): from 18 s (32 atoms, 36 k-points) to 30 min (96 atoms, 40 k-points, cell with vacuum) on 16 vCPUs (AMD EPYC), summing to 1.8 h.", "r²SCAN+U single point, 2 runs (176 atoms, spin-polarised, cell with vacuum): 16 min (4 k-points) and 1.9 h (33 k-points) on 32 vCPUs.", "r²SCAN+U single point with band energies, 2 runs (spin-polarised, cell with vacuum): 2.1 min (48 atoms, 12 k-points, bands at 29 k-points) and 11 min (160 atoms, 6 k-points, bands at 14 k-points) on 16 vCPUs (AMD EPYC).", "r²SCAN+U single point with band energies (16 atoms, 36 k-points, bands at 1 k-point, spin-polarised): 25 s on 4 vCPUs (AMD EPYC).", "HSE06 single point with band energies (16 atoms, 36 k-points, bands at 2 k-points, spin-polarised): 53 s on 16 vCPUs (AMD EPYC).", "HSE06 single point (32 atoms, 6 k-points, spin-polarised, cell with vacuum): 78 min on 16 vCPUs (AMD EPYC).", "HSE06 single point, out of memory (96 atoms, 4 k-points, spin-polarised, cell with vacuum): 83 s on 32 vCPUs (AMD EPYC).", "r²SCAN+U single point, with its SCF unconverged (96 atoms, 6 k-points, spin-polarised, cell with vacuum): 31 min on 16 vCPUs (AMD EPYC).", "r²SCAN+U single point (96 atoms, 6 k-points, spin-polarised, cell with vacuum): 75 min on 32 vCPUs (AMD EPYC).", "Together these used 181 vCPU-hours.", "These runs were for 6 cuts of its faces together."]}}